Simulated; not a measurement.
{"formula": "Ba6Ag5", "space_group": "Immm", "property": "Bader charges", "method": {"name": "r²SCAN, with Bader's analysis of the density", "program": "our DFT code", "known_error": "In our tests on over 100 crystals, our DFT code's and VASP's mean charges of an element differed by 0.01 e in the median, and by about 0.3 e at most, in perchlorates, where our DFT code's match a calculation with all the electrons."}, "notes": ["Sites are numbered by element in the order of the structure's list, and are given only where an element's atoms differ by 0.05 e or more.", "A Bader charge is not an oxidation state: in a salt it's usually smaller, and in an alloy it also counts how the atoms share the space.", "Our own script averages the atoms' charges, and gives any maximum of the density on a bond between two like atoms of a non-metal or metalloid to those atoms.", "Electrons between the atoms, as in an electride, count as an atom's unless the density has a maximum there."], "values": {"mean_charges_e": {"Ba": 1.07, "Ag": -1.28}, "charges_of_unlike_sites_e": {"Ag1": -1.38, "Ag2": -1.18, "Ag3": -1.34}, "mean_basin_volumes_Å3": {"Ba": 33.3, "Ag": 41.4}}, "structure": {"cell": {"a": 5.767, "b": 8.167, "c": 17.284}, "sites": [["Ba", "4g", 0, 0.2446, 0], ["Ba", "8l", 0, 0.2525, 0.3312], ["Ag", "2b", 0, 0.5, 0.5], ["Ag", "4i", 0, 0, 0.1667], ["Ag", "4j", 0.5, 0, 0.3343]], "relaxed_in": "r²SCAN", "starting_structure": "a calculated one from the Alexandria database"}, "ground_state": {"method": "r²SCAN", "program": "our DFT code", "energy_above_hull_meV_per_atom": 38, "magnetic_order": "none"}, "run_times": {"this_property": ["Our DFT code, r²SCAN single point with Bader charges (11 atoms, 240 k-points): 15 s on 16 vCPUs (AMD EPYC)."]}}